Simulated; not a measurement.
{"subject": "Diffusion of one O adatom on bare monoclinic ZrO₂(-111)", "series": ["Adatoms on bare monoclinic ZrO₂(-111), in which the adatom changes", "O adatoms on bare faces of compounds and semiconductors, in which the substrate changes"], "substrate": "The cell has Zr₃₆O₇₂ and one adatom, in 11.97 × 12.18 Å at 114°, and is 24.3 Å high. The slab was cut from the bulk crystal, with 3 trilayers, of which the lowest is held. Its back is bare. Its lattice constants are r²SCAN+rVV10's. The clean slab was relaxed in each semilocal method, also from one random shake, which found nothing lower by over 0.02 eV.", "method": {"r²SCAN+rVV10": "Plane-wave PAW in the DFT code, with a cutoff of 570 eV (the middle of a smooth one), 2 × 2 k-points centred on Γ, Gaussian smearing of 0.01 eV extrapolated to zero, and a dipole correction. Spin is collinear, with a free moment. Each site and saddle is converged to 0.03 eV/Å on DFT's own forces, and each saddle's DFT curvature along its path is negative or nearly zero, unless a doubt says otherwise. Forces had an SCF tolerance of 1e-6 eV an atom, which is looser than the default. Each energy had the default, and the program's search for lower electronic states.", "rev-vdW-DF2": "Converged in the same way in the same cell, with a cutoff of 510 eV. r²SCAN+rVV10's points didn't give its barriers, so it had a search of its own, from those paths.", "PBEsol": "Converged in the same way in the same cell, with a cutoff of 510 eV. r²SCAN+rVV10's points didn't give its barriers, so it had a search of its own, from those paths.", "HSE06+D3(BJ)": "Single points on r²SCAN+rVV10's structures, at 510 eV, with the search for lower electronic states. D3 has its published weights, under which its coefficients can jump along a path, so the barriers are HSE06's without it. Only each route's highest saddle was repeated.", "search": "The learned potential PET-MAD-S v1.6.0, corrected to this case's 297 r²SCAN+rVV10 points, proposed the structures. From 30 unlike places it found 19 sites and traced 56 paths between sites. Exchange with the surface's atoms isn't covered. Every energy here is DFT's, but which sites a saddle joins, and the stability of each point in other directions, rest on that corrected potential. Routes that stop at a minimum beneath the surface weren't sought.", "left_out": "The energies have no zero-point or thermal part, and no spin–orbit coupling. The cell is neutral, and the surface has no defects but those named."}, "known_errors": ["Against 87 measured barriers on flat faces, mostly of metals, r²SCAN+rVV10's median error is 26% (0.08 eV), more often too high than too low, which misses our mark of 20%. Between cases that share an adatom or a substrate and differ by over 0.1 eV, it has the right order in 169 of 186 pairs, with a mean error of 47% of the mean difference. The measurements have errors too, and those of different laboratories sometimes differ severalfold. Only 9 of them aren't on metals (Ge(001), Si(001), TiO2(110), graphene), and there the median error is 31% (0.09 eV), or 26% in PBEsol.", "Against 26 measured adsorption energies of metal atoms, nearly all on metals, r²SCAN+rVV10's median error is 26% (0.53 eV; always guessing the measured median gives 15%), and it binds too strongly in 21. That misses our mark of 10%.", "A harder search from other starts, begun on another potential, was made for 19 random cases of this sort (4 slower ones, on the less symmetric faces above all, had not ended, and may do worse). It changed 1 of 18 barriers by over 0.03 eV (+0.12 eV), and 3 more had a value in only one of the searches. Rearranged structures are only met by chance, and it met one over 0.1 eV below the usual search's lowest in 4 of those cases. In one its lowest site was 0.1 eV (3%) lower.", "Thicker or wider slabs of this sort weren't tried with an adatom."], "meanings": "An adsorption energy is from the clean slab and the free atom, and is negative where the atom binds. A barrier for hopping is the highest saddle on the lowest route that was found from the adatom's lowest site to a copy of it, less that site's energy. A structure counts as rearranged, and not as a site, if an atom of the slab has left its place, or if the adatom lies over 2 Å below where it would touch the slab from above (by covalent radii).", "energies_eV": {"adsorption energy": {"r²SCAN+rVV10": -2.762, "rev-vdW-DF2": -3.027, "PBEsol": -3.385, "HSE06+D3(BJ)": -2.587}}, "not_found": ["r²SCAN+rVV10 has no barrier for hopping in the easiest direction, as it didn't converge on the starting site.", "rev-vdW-DF2 has no barrier for hopping in the easiest direction, as its search ended with no route whose site and highest saddle it had both matched to converged ones.", "PBEsol has no barrier for hopping in the easiest direction, as its search ended with no route whose site and highest saddle it had both matched to converged ones.", "r²SCAN+rVV10 has no barrier for hopping in any other direction, as it didn't converge on the starting site."], "agreement_between_methods": ["The adsorption energy spans 0.798 eV among these 4 methods, or 27% of their mean size.", "They agree on the sign of each energy that more than one of them gives."], "sites_and_saddles_in_r²SCAN+rVV10": {"lowest site": {"nearest_neighbours_A": "1 O at 1.48, 1 Zr at 2.26, 1 Zr at 2.27, 1 Zr at 2.29", "height_over_the_clean_slab's_outermost_atom_A": -0.62, "most_displaced_atom_of_the_slab": "O, by 1.30 Å, with its neighbours 1 O at 1.48, 1 Zr at 2.21, 1 Zr at 2.29 Å", "adatom's_Bader_charge_e": -0.79, "adatom's_Hirshfeld_moment_muB": 0.0, "highest_filled_and_lowest_empty_level_at_the_sampled_k_points_from_the_vacuum_eV": {"r²SCAN+rVV10": [-6.92, -2.81], "HSE06+D3(BJ)": [-7.62, -2.43]}, "atoms_around_the_adatom_A": "O 0.00 0.00 0.00; O -0.67 0.96 0.90; Zr -2.07 0.51 -0.75; Zr 0.47 -2.15 -0.56; Zr 1.02 2.03 -0.22; O -1.60 -1.53 -1.28; O -0.82 2.05 -1.54; O 2.57 1.11 0.64; O 2.46 -1.46 -0.47; O 1.96 1.20 -1.85; O 0.47 -2.39 -2.53; O -0.01 0.12 -3.58; O -0.77 -3.62 0.19; Zr 3.62 0.26 -0.79; O -2.45 0.39 -2.87; Zr -1.30 -1.46 -3.40; O -0.11 3.92 0.17; O -3.99 -0.04 -0.31; O -3.23 2.29 -0.59; O 1.68 -3.83 -0.36"}, "other site 1": {"energy_over_the_lowest_site_eV": 0.301, "nearest_neighbours_A": "1 O at 1.48, 1 Zr at 2.20, 1 Zr at 2.38", "height_over_the_clean_slab's_outermost_atom_A": 0.02, "most_displaced_atom_of_the_slab": "O, by 0.43 Å", "adatom's_Bader_charge_e": -0.64, "adatom's_Hirshfeld_moment_muB": 0.0, "highest_filled_and_lowest_empty_level_at_the_sampled_k_points_from_the_vacuum_eV": {"r²SCAN+rVV10": [-6.85, -2.77]}, "atoms_around_the_adatom_A": "O 0.00 0.00 0.00; O -0.34 -0.48 -1.36; Zr 1.68 0.19 -1.41; Zr -1.53 1.40 -1.17; O 0.45 2.00 -1.47; O -2.70 -0.23 -0.49; Zr -1.69 -2.20 -0.88; O -0.08 -2.92 -0.02; O 2.06 -1.84 -1.94; O 3.55 -0.26 -0.54; O -1.53 1.02 -3.18; O 1.26 0.06 -3.55; O -0.74 -2.93 -2.49; O 2.90 1.71 -2.16; O -2.13 3.45 -0.57; Zr 1.02 -3.78 -1.44"}, "other site 2": {"energy_over_the_lowest_site_eV": 0.695, "nearest_neighbours_A": "1 Zr at 2.06, 1 Zr at 2.20, 1 Zr at 2.25", "height_over_the_clean_slab's_outermost_atom_A": -0.03, "most_displaced_atom_of_the_slab": "O, by 0.96 Å, with its neighbours 1 O at 1.48, 1 Zr at 2.21, 1 Zr at 2.26 Å", "adatom's_Bader_charge_e": -1.26, "adatom's_Hirshfeld_moment_muB": 0.0, "highest_filled_and_lowest_empty_level_at_the_sampled_k_points_from_the_vacuum_eV": {"r²SCAN+rVV10": [-6.82, -2.92]}, "atoms_around_the_adatom_A": "O 0.00 0.00 0.00; Zr -0.73 -1.46 -1.25; Zr 2.05 -0.15 -0.78; Zr -0.62 1.77 -1.25; O 0.64 -0.08 -2.31; O 1.52 1.95 -0.57; O 1.30 -2.13 -0.55; O -2.00 0.28 -1.62; O -1.77 2.65 0.07; O -2.66 -2.06 -0.80; O -1.15 -1.70 -3.48; O -0.36 -3.62 -1.84; O 3.98 0.86 -0.37; Zr -3.91 -0.36 -1.20; O 4.07 -0.57 0.02; O 3.24 -0.93 -2.41; O -0.34 1.94 -3.70"}}, "in_the_other_searches": {"rev-vdW-DF2": {"lowest site": {"nearest_neighbours_A": "1 O at 1.49, 1 Zr at 2.27, 1 Zr at 2.28, 1 Zr at 2.29", "size_of_the_adatom's_moment_muB": 0.0}}, "PBEsol": {"lowest site": {"nearest_neighbours_A": "1 O at 1.47, 1 Zr at 2.25, 1 Zr at 2.28, 1 Zr at 2.29", "size_of_the_adatom's_moment_muB": 0.0}}}, "clean_surface": {"band_edges_on_a_Γ_centred_2x2_mesh_from_the_vacuum_eV": {"r²SCAN+rVV10": [-6.85, -2.73], "HSE06+D3(BJ)": [-7.54, -2.34]}, "the_same_at_the_k_points_of_the_adatom's_runs,_which_can_miss_the_edges": {"r²SCAN+rVV10": [-6.85, -2.73], "HSE06+D3(BJ)": [-7.54, -2.34]}}, "free_atom": {"moment_muB": {"r²SCAN+rVV10": 2.0, "rev-vdW-DF2": 2.0, "PBEsol": 2.0, "HSE06+D3(BJ)": 2.0}}, "run_times": ["r²SCAN+rVV10 relaxation of a clean slab (108 atoms): 218 s on 16 vCPUs (AMD EPYC).", "search for sites and paths on the learned potential PET-MAD-S v1.6.0 (109 atoms): 5,786 s on 16 vCPUs (AMD EPYC).", "r²SCAN+rVV10 single points that steer the search in the DFT code, 29 runs (109 atoms): 254 to 1,260 s each on 16 vCPUs (AMD EPYC, AMD EPYC 9755, Intel Xeon, Intel Xeon 6975P-C, Intel Xeon Platinum 8488C).", "search for sites and paths on the learned potential PET-MAD-S v1.6.0, corrected to the DFT points so far, 16 runs (109 atoms): 5,287 to 17,596 s each on 16 vCPUs (AMD EPYC, Intel Xeon).", "r²SCAN+rVV10 points that settle a minimum, and its search for lower states, in the DFT code, 2 runs (109 atoms): 324 to 1,205 s each on 16 vCPUs (AMD EPYC).", "r²SCAN+rVV10 points that settle a saddle, and its search for lower states, in the DFT code, 8 runs (109 atoms): 868 to 6,009 s each on 16 vCPUs (AMD EPYC, Intel Xeon).", "r²SCAN+rVV10 points that settle a saddle, and its search for lower states, in the DFT code, 18 runs (109 atoms): 49 to 251 s each on one H100.", "r²SCAN+rVV10 points that settle a minimum, and its search for lower states, in the DFT code, 3 runs (109 atoms): 38 to 183 s each on one H100.", "r²SCAN+rVV10 single points that steer the search in the DFT code, 7 runs (109 atoms): 19 to 23 s each on one H100.", "r²SCAN+rVV10 single point of a clean slab, with the search for lower states, in the DFT code (108 atoms): 150 s on 16 vCPUs (AMD EPYC).", "r²SCAN+rVV10 states of a free atom in the DFT code (1 atoms): 51 s on 8 vCPUs (AMD EPYC).", "r²SCAN+rVV10 single point of a clean slab, for its band edges, in the DFT code (108 atoms): 8 s on one H200.", "rev-vdW-DF2 relaxation of a clean slab, 2 runs (108 atoms): 67 to 206 s each on 16 vCPUs (AMD EPYC).", "rev-vdW-DF2 single point of a clean slab, with the search for lower states, in the DFT code (108 atoms): 173 s on 16 vCPUs (AMD EPYC).", "rev-vdW-DF2 states of a free atom in the DFT code (1 atoms): 38 s on 8 vCPUs (AMD EPYC).", "rev-vdW-DF2 points that settle a minimum, and its search for lower states, in the DFT code, 2 runs (109 atoms): 38 to 60 s each on one H100.", "rev-vdW-DF2 single points that steer the search in the DFT code, 18 runs (109 atoms): 15 to 42 s each on one H100.", "rev-vdW-DF2 points that settle a saddle, and its search for lower states, in the DFT code, 3 runs (109 atoms): 56 to 163 s each on one H100.", "PBEsol relaxation of a clean slab, 2 runs (108 atoms): 64 to 181 s each on 16 vCPUs (AMD EPYC).", "PBEsol single point of a clean slab, with the search for lower states, in the DFT code (108 atoms): 227 s on 16 vCPUs (Intel Xeon).", "PBEsol states of a free atom in the DFT code (1 atoms): 16 s on 8 vCPUs (AMD EPYC).", "PBEsol points that settle a minimum, and its search for lower states, in the DFT code, 2 runs (109 atoms): 33 to 88 s each on one H100.", "PBEsol single points that steer the search in the DFT code, 18 runs (109 atoms): 15 to 41 s each on one H100.", "PBEsol points that settle a saddle, and its search for lower states, in the DFT code, 4 runs (109 atoms): 48 to 67 s each on one H100.", "HSE06+D3(BJ) single point of a clean slab, with the search for lower states, in the DFT code (108 atoms): 49 s on one H200.", "HSE06+D3(BJ) states of a free atom in the DFT code (1 atoms): 41 s on 8 vCPUs (AMD EPYC).", "HSE06+D3(BJ) single point of a clean slab, for its band edges, in the DFT code (108 atoms): 12 s on one H200.", "HSE06+D3(BJ) single points, with the search for lower states, in the DFT code (109 atoms): 43 s on one H100."]}